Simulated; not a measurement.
{"formula": "NaLiCr2Se4", "space_group": "Imma", "property": "magnetic ground state among collinear orders", "method": {"name": "r²SCAN", "program": "dft", "known_error": "On insulators without a U in our tests, it told rightly whether a magnet has a net moment or is an antiferromagnet in 124 of 135, missed measured ordered moments by 0.4 μB on average, and gave an order to 9 of 22 that really have none. Its competing phases and elements may have used any of our builds. Put on one zero, their energies agreed within 0.13 meV per atom in nine of ten, but about one magnetic run in fifty ended in another state."}, "notes": ["The moments are spins alone, and a site's is that within a sphere whose radius is about 0.4 of its atom's shortest bond.", "A label such as Cr1 counts that element's sites, in the structure's order."], "caution": "Some of these results are doubtful; see the notes after them.", "values": {"magnetic_order": "ferromagnetic", "kind_of_order_is_decided_in_this_method": true, "net_moment_μB_per_formula_unit": 6.0, "magnetisation_T": 0.45, "site_moments_μB": {"Cr1": 3.04, "Cr2": 2.95, "Se1": -0.1, "Se2": -0.11}, "list_of_orders": [{"order": "parallel spins", "energy_meV_per_magnetic_atom": 0}, {"order": "spins opposed in none of the Cr2–Cr2 pairs at 3.78 Å, 1/4 of the Cr1–Cr2 pairs at 3.80 Å and half of the Cr1–Cr1 pairs at 3.83 Å", "energy_meV_per_magnetic_atom": 16.9}, {"order": "spins opposed in none of the Cr2–Cr2 pairs at 3.78 Å, half of the Cr1–Cr2 pairs at 3.80 Å and none of the Cr1–Cr1 pairs at 3.83 Å", "energy_meV_per_magnetic_atom": 22}, {"order": "spins opposed in all of the Cr2–Cr2 pairs at 3.78 Å, half of the Cr1–Cr2 pairs at 3.80 Å and none of the Cr1–Cr1 pairs at 3.83 Å", "energy_meV_per_magnetic_atom": 36}]}, "structure": {"cell": {"a": 7.564, "b": 7.655, "c": 10.761}, "sites": [["Na", "4c", 0.25, 0.25, 0.25], ["Li", "4a", 0, 0, 0], ["Cr", "4b", 0, 0, 0.5], ["Cr", "4d", 0.25, 0.25, 0.75], ["Se", "8h", 0, 0.0264, 0.7407], ["Se", "8i", 0.2316, 0.25, 0.5132]], "relaxed_in": "r²SCAN", "starting_structure": "a calculated one from the Alexandria database"}, "ground_state": {"method": "r²SCAN", "program": "dft", "energy_above_hull_meV_per_atom": 32}, "notes_on_the_results": {"notes": ["By their coarse meshes of k-points, the list's energies can be several meV off.", "This is the lowest state found from 12 collinear starts. The list's distances and energies, per Cr, are from rougher runs with fewer k-points, on the structure relaxed from parallel spins. With the two compared states relaxed and with the full k-points, the best other state lies 15.5 meV per Cr higher. The list leaves out further states, from +22 up.", "Without a U, the gap in r²SCAN of a compound with moments on an open d shell can be several times too narrow."]}}